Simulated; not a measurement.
{"formula": "Sn2GeF8", "space_group": "C2/m", "property": "surface energy and band edges", "of": {"face": "(0 0 1)", "termination": "Sn, with F at 0.36 Å beneath it as cut"}, "method": {"name": "r²SCAN+rVV10 on a slab, with HSE06 for the band edges that are marked so", "program": "dft", "known_error": "In our tests on ten faces, ionisation energies were on average 0.4 eV off in HSE06 and 0.8 in r²SCAN, and up to 1.1 and 1.7 too low (MgO), and seven faces' affinities 0.3 and 0.4 eV off on average, and up to 0.9 and 1.2; the surface energy is untested."}, "notes": ["Layers, chains or molecules can stay where the learned potential left them, with forces under the limit, so the outer atoms' moves are unsure.", "The cut breaks no bond between nearest neighbours.", "The slab is bare and stoichiometric. A learned potential (PET-OMat) chose its cut and starting positions, from which r²SCAN+rVV10 relaxed it, with its middle held. A reconstruction may have been missed.", "The values leave out spin–orbit coupling.", "The remaining notes are on the crystal's structure and ground state.", "The gap of a halide in r²SCAN+rVV10 is typically 25 to 35% too narrow, by our tests."], "structure": {"cell": {"a": 9.406, "b": 7.13, "c": 5.32, "beta": 105.67}, "sites": [["Sn", "4i", 0.355, 0, 0.7097], ["Ge", "2a", 0, 0, 0], ["F", "4i", 0.1148, 0, 0.7795], ["F", "4i", 0.3999, 0, 0.1167], ["F", "8j", 0.1152, 0.1785, 0.1966]], "relaxed_in": "r²SCAN+rVV10", "starting_structure": "a calculated one from the Alexandria database", "slab": {"atoms": 44, "thickness_A": 20.5, "surface_cell": {"a": 5.9, "b": 5.9, "gamma": 105.7}}}, "values": {"surface_energy_J_per_m2": 0.11, "cleavage_energy_meV_per_A2": 13.9, "ionisation_energy_eV": 6.66, "electron_affinity_eV": 2.51, "ionisation_energy_hse06_eV": 7.03, "electron_affinity_hse06_eV": 2.12, "gap_at_face_eV": 4.14, "tensile_surface_stress_averaged_over_directions_N_per_m": 0.3, "outer_atoms_move_out_from_slab_middle_A": {"Sn": -0.01}}, "ground_state": {"method": "r²SCAN+rVV10", "program": "dft", "energy_above_hull_meV_per_atom": 24, "magnetic_order": "none"}, "run_times": {"this_property": ["The learned potential PET-OMat, first guess at the structure, which DFT may not use (11 atoms): 10 s on 4 vCPUs (AMD EPYC).", "The learned potential PET-OMat, screening and relaxations of candidate slabs, 3 runs (at most 128 atoms): from 50 s (1 face) to 6.0 min (12 faces) on 16 vCPUs (AMD EPYC), summing to 7.7 min.", "r²SCAN+rVV10 relaxation in a fixed cell, 6 runs (cell with vacuum): from 12 s (33 atoms, 9 k-points, 5 steps) to 29 s (55 atoms, 12 k-points, 6 steps) on 16 vCPUs (AMD EPYC), summing to 2.0 min.", "r²SCAN+rVV10 single point, 6 runs (cell with vacuum): from 9 s (33 atoms, 12 k-points) to 18 s (55 atoms, 9 k-points) on 16 vCPUs, summing to 79 s.", "r²SCAN+rVV10 single point, 6 runs: from 8 s (11 atoms, 63 k-points) to 20 s (33 atoms, 4 k-points, cell with vacuum) on 4 vCPUs, summing to 83 s.", "r²SCAN+rVV10 single point with band energies, 3 runs (cell with vacuum): from 30 s (55 atoms, 9 k-points, bands at 13 k-points) to 36 s (55 atoms, 12 k-points, bands at 22 k-points) on 16 vCPUs (AMD EPYC), summing to 99 s.", "r²SCAN+rVV10 single point with band energies, 2 runs (11 atoms, bands at 1 k-point): 7 s (36 k-points) and 7 s (48 k-points) on 4 vCPUs (AMD EPYC).", "HSE06 single point with band energies (11 atoms, 36 k-points, bands at 6 k-points): 17 s on 16 vCPUs (AMD EPYC).", "HSE06 single point, 3 runs (33 atoms, cell with vacuum): from 24 s (4 k-points) to 34 s (6 k-points) on 16 vCPUs (AMD EPYC), summing to 92 s.", "Together these used 4.0 vCPU-hours.", "These runs were for 3 cuts of its faces together."]}}